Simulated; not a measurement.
{"material": "TiIr on c-BN(001)", "family": "contacts to nitride semiconductors", "design": {"semiconductor": "c-BN", "face": "(001)", "contact": "TiIr"}, "name": "TiIr on c-BN(001)", "semiconductor": "c-BN", "semiconductor_face": "(001)", "contact": "TiIr", "contact_structure": "relaxed from COD 1523519", "contact_space_group": "P4/mmm", "spin": "none, so any magnetic order is left out", "terminating_element": null, "segregated_element": null, "method": "Periodic cells of alternating semiconductor and contact, each with two interfaces and its own orientation of the contact, which takes the strain. The learned potential PET-MAD chose each cell's endings and arrangement. Our DFT code then relaxed all but the semiconductor's middle in r²SCAN (PAW, 480 eV). A barrier joins r²SCAN's Fermi level to the bulk's HSE06 band edges through the electrostatic potential in that middle, with spin–orbit coupling in the valence edge. It and the interface energy are means of the cell's two interfaces. The interface energy is against the bulk semiconductor and the strained contact, whose strain energy is the learned potential's, at the chemical potentials given, which are in the middle of any range that is left free, and against the pure element for any added atoms. That with no reservoir has each cell at the potentials that favour it least, of those that the two crystals allow. A relaxation has settled once its forces are under 0.12 eV/Å and the next step promises under 0.03 eV, or once they are under 0.35 eV/Å and two steps have gained under 0.03 eV.", "check_against_measurements": {"summary": "This method failed its comparison with measurements on such contacts. Against published electron barriers of 13 contacts on GaN and AlN, it was 1.16 eV off (root mean square), though studies of n-type and p-type layers differ by more than that among themselves. Within one study, the difference between two contacts was 1.00 eV off, which is worse than the 0.42 eV of predicting none. AlGaN₂, BN, most compounds and interface energies are unchecked. That comparison came before the search was made to favour stoichiometric faces, and a rerun of most of its cases was still worse than predicting none. The calculated gaps of GaN and AlN are 3.15 and 5.61 eV, against a measured 3.43 (Liu et al., MRS Proceedings) and 6.02 (Physical Review B 82, 075208, 2010). So these values are this method's, and aren't known to be a real contact's.", "properties": {}}, "notes": ["every interface is clean and at 0 K; the search lets the outer 3 to 4 Å of each crystal mix, which for a reactive metal can take up most or all of the contact, as that may be only 11 Å thick", "the search is short and can miss the lowest arrangement, and the barriers have no image lowering or band bending", "the k-mesh is shifted to leave out the zone's centre, so states at a band's very edge aren't sampled; a negative barrier means that the Fermi level lies in the band, and its size is rough", "VASP supplied the band edges' small steps from the k-mesh to the true extrema, and the spin–orbit shift", "in choosing the cells, any more or less N than a stoichiometric face has was priced at whichever end of the semiconductor's range of chemical potentials favours it least"], "electron_barrier_eV": 3.34, "hole_barrier_eV": 2.44, "hse06_band_gap_eV": 5.78, "interface_energy_J_per_m2": 2.82, "interface_energy_with_no_reservoir_J_per_m2": 3.63, "values_are": "means over the cells", "cells_without_a_result": 0, "barrier_standard_error_eV": 0.19, "barrier_standard_error_is": "from the difference between a cell's two interfaces", "chemical_potentials_against_the_elements_eV": {"B": -1.32, "N": -1.32, "Ti": -0.94, "Ir": -0.94}, "cells": [{"contact_face": "(100)", "contact_strains_percent": [2.4, -5.9], "area_angstrom2": 39.2, "formula": "B58Ir16N59Ti19", "electron_barrier_eV": 3.39, "hole_barrier_eV": 2.39, "interface_energy_J_per_m2": 2.69, "rough_electron_barriers_at_the_semiconductors_upper_and_lower_faces_from_the_field_in_its_middle_eV": [3.62, 3.17], "k_mesh": [6, 4, 1], "largest_force_eV_per_angstrom": 0.25, "relaxation_settled": true, "thickest_mixed_layer_angstrom": 0.0, "contact_atoms": 35, "contact_atoms_over_3.6_angstrom_from_the_semiconductors": 20, "structure_from_the_learned_potential": {"lattice_angstrom": [[2.555, 5.11, 0.0], [-5.11, 5.11, 0.0], [0.162, -1.979, 31.503]], "species": ["Ti", "Ti", "Ti", "Ti", "Ir", "Ir", "Ir", "Ir", "Ti", "Ti", "Ti", "Ti", "B", "N", "N", "N", "N", "N", "B", "B", "B", "B", "B", "B", "N", "N", "N", "N", "N", "N", "B", "B", "B", "B", "B", "B", "N", "N", "N", "N", "N", "N", "B", "B", "B", "B", "B", "B", "N", "N", "N", "N", "N", "N", "B", "B", "B", "B", "B", "B", "N", "N", "N", "N", "N", "N", "B", "B", "B", "B", "B", "B", "N", "N", "N", "N", "N", "N", "B", "B", "B", "B", "B", "B", "N", "N", "N", "N", "N", "N", "B", "B", "B", "B", "B", "B", "N", "N", "N", "N", "N", "N", "B", "B", "B", "B", "B", "B", "N", "N", "N", "N", "N", "N", "B", "B", "B", "B", "B", "B", "N", "N", "N", "N", "N", "N", "B", "B", "B", "Ti", "Ti", "Ti", "Ir", "Ir", "Ir", "Ir", "Ti", "Ti", "Ti", "Ti", "Ir", "Ir", "Ir", "Ir", "Ti", "Ti", "Ti", "Ti", "Ir", "Ir", "Ir", "Ir"], "cartesian_positions_angstrom": [[1.088, 3.657, -12.912], [-0.269, 1.097, -12.896], [-2.201, 5.08, -12.617], [-0.932, 7.649, -12.532], [-1.009, 3.134, -11.509], [0.139, 5.657, -11.431], [-2.193, 9.354, -11.144], [-3.441, 6.735, -11.071], [0.919, 3.904, -9.686], [-2.402, 4.34, -9.657], [-0.976, 1.577, -9.567], [-1.372, 6.988, -9.394], [-3.782, 6.426, -8.951], [-2.316, 2.637, -8.606], [0.546, 2.442, -8.393], [1.316, 5.142, -8.153], [-1.286, 5.228, -8.172], [-3.764, 5.196, -8.117], [0.009, 5.149, -7.33], [-2.526, 10.19, -7.308], [-2.519, 5.149, -7.237], [-0.331, 7.678, -7.212], [0.092, 2.539, -7.065], [-2.149, 7.646, -7.03], [-0.026, 3.831, -6.357], [-2.56, 8.928, -6.34], [-0.006, 6.384, -6.326], [-2.569, 3.862, -6.326], [0.0, 1.278, -6.302], [-2.546, 6.409, -6.283], [1.281, 3.835, -5.412], [-1.289, 3.821, -5.42], [1.268, 6.389, -5.414], [-3.819, 6.394, -5.388], [-3.813, 3.859, -5.396], [-1.25, 6.368, -5.384], [1.274, 5.108, -4.519], [1.284, 2.56, -4.512], [-1.275, 2.555, -4.517], [-1.264, 7.668, -4.512], [-1.279, 5.099, -4.513], [-3.836, 5.118, -4.509], [0.001, 0.004, -3.605], [0.004, 2.555, -3.608], [-0.001, 5.104, -3.611], [-2.547, 2.557, -3.606], [-2.554, 5.11, -3.604], [-2.543, 7.668, -3.605], [0.0, 1.278, -2.71], [0.0, 3.832, -2.71], [0.0, 6.387, -2.71], [-2.555, 3.832, -2.71], [-2.555, 6.387, -2.71], [-2.555, 8.942, -2.71], [-1.278, 8.942, -1.807], [-3.832, 6.387, -1.807], [1.278, 3.832, -1.807], [-1.278, 1.278, -1.807], [-1.278, 3.832, -1.807], [-1.278, 6.387, -1.807], [-3.832, 5.11, -0.903], [-3.832, 7.665, -0.903], [1.278, 5.11, -0.903], [-1.278, 2.555, -0.903], [-1.278, 5.11, -0.903], [-1.278, 7.665, -0.903], [-2.555, 2.555, 0.0], [-2.555, 5.11, 0.0], [-2.555, 7.665, 0.0], [0.0, 0.0, 0.0], [0.0, 2.555, 0.0], [0.0, 5.11, 0.0], [-2.555, 3.832, 0.903], [-2.555, 6.387, 0.903], [-2.555, 8.942, 0.903], [0.0, 1.278, 0.903], [0.0, 3.832, 0.903], [0.0, 6.387, 0.903], [-1.278, 1.278, 1.807], [-1.278, 3.832, 1.807], [-1.278, 6.387, 1.807], [-3.832, 3.832, 1.807], [-3.832, 6.387, 1.807], [1.278, 3.832, 1.807], [-1.278, 2.555, 2.71], [-1.278, 5.11, 2.71], [-1.278, 7.665, 2.71], [-3.832, 5.11, 2.71], [-3.832, 7.665, 2.71], [1.278, 5.11, 2.71], [0.003, 0.007, 3.608], [0.002, 2.561, 3.608], [0.001, 5.115, 3.61], [-2.558, 2.558, 3.609], [-2.555, 5.108, 3.608], [-2.552, 7.662, 3.608], [-2.555, 3.834, 4.506], [-2.549, 8.942, 4.5], [0.002, 3.837, 4.506], [-0.005, 6.391, 4.513], [-0.002, 1.286, 4.513], [-2.555, 6.383, 4.514], [1.292, 3.828, 5.4], [-1.28, 1.292, 5.406], [-1.281, 3.847, 5.399], [-3.83, 3.831, 5.407], [-3.831, 6.39, 5.415], [-1.284, 6.385, 5.418], [1.291, 5.099, 6.286], [-1.286, 2.591, 6.294], [-3.825, 7.669, 6.318], [-1.28, 5.108, 6.312], [-3.831, 5.102, 6.315], [-1.294, 7.666, 6.315], [0.014, 5.107, 7.169], [-0.01, 2.588, 7.172], [0.007, 0.022, 7.193], [-2.572, 2.572, 7.195], [-2.546, 7.624, 7.254], [-2.562, 5.11, 7.255], [-0.018, 1.306, 8.036], [0.115, 6.397, 8.05], [0.006, 3.863, 8.1], [-2.677, 3.803, 8.126], [-2.505, 6.367, 8.13], [-2.602, 8.993, 8.258], [-1.204, 1.218, 8.909], [1.172, 3.909, 9.013], [-1.314, 8.965, 9.119], [-3.843, 6.684, 9.566], [-1.028, 6.02, 9.583], [-1.46, 3.433, 9.681], [-0.936, 1.128, 11.042], [0.625, 3.695, 11.072], [-3.202, 4.929, 11.081], [-1.8, 7.629, 11.16], [-0.758, 5.572, 12.426], [-1.959, 2.975, 12.456], [-3.918, 6.883, 12.71], [-2.638, 9.472, 12.83], [-1.198, 1.119, 14.118], [0.091, 3.681, 14.116], [-2.81, 4.941, 14.113], [-1.546, 7.503, 14.135], [-1.995, 3.029, 15.658], [-0.724, 5.581, 15.671], [-3.933, 6.862, 15.654], [-2.648, 9.412, 15.69], [-1.183, 1.104, 17.147], [0.083, 3.664, 17.172], [-2.824, 4.939, 17.194], [-1.519, 7.491, 17.199]]}, "structure_relaxed_in_r2scan": {"lattice_angstrom": [[2.555, 5.11, 0.0], [-5.11, 5.11, 0.0], [0.186, -1.949, 31.416]], "species": ["Ti", "Ti", "Ti", "Ti", "Ir", "Ir", "Ir", "Ir", "Ti", "Ti", "Ti", "Ti", "B", "N", "N", "N", "N", "N", "B", "B", "B", "B", "B", "B", "N", "N", "N", "N", "N", "N", "B", "B", "B", "B", "B", "B", "N", "N", "N", "N", "N", "N", "B", "B", "B", "B", "B", "B", "N", "N", "N", "N", "N", "N", "B", "B", "B", "B", "B", "B", "N", "N", "N", "N", "N", "N", "B", "B", "B", "B", "B", "B", "N", "N", "N", "N", "N", "N", "B", "B", "B", "B", "B", "B", "N", "N", "N", "N", "N", "N", "B", "B", "B", "B", "B", "B", "N", "N", "N", "N", "N", "N", "B", "B", "B", "B", "B", "B", "N", "N", "N", "N", "N", "N", "B", "B", "B", "B", "B", "B", "N", "N", "N", "N", "N", "N", "B", "B", "B", "Ti", "Ti", "Ti", "Ir", "Ir", "Ir", "Ir", "Ti", "Ti", "Ti", "Ti", "Ir", "Ir", "Ir", "Ir", "Ti", "Ti", "Ti", "Ti", "Ir", "Ir", "Ir", "Ir"], "cartesian_positions_angstrom": [[1.066, 3.584, -12.881], [-0.256, 1.019, -12.825], [-2.219, 5.0, -12.648], [-0.937, 7.565, -12.518], [-1.059, 3.063, -11.523], [0.146, 5.567, -11.457], [-2.135, 9.258, -11.11], [-3.394, 6.681, -11.066], [0.969, 3.875, -9.661], [-2.336, 4.407, -9.637], [-1.014, 1.581, -9.539], [-1.46, 7.164, -9.27], [-3.654, 6.552, -8.809], [-2.291, 2.658, -8.58], [0.398, 2.438, -8.417], [1.309, 5.13, -8.155], [-1.293, 5.228, -8.166], [-3.758, 5.228, -8.097], [0.003, 5.149, -7.333], [-2.524, 10.201, -7.307], [-2.526, 5.142, -7.215], [-0.266, 7.681, -7.207], [0.056, 2.531, -7.064], [-2.238, 7.611, -7.144], [-0.03, 3.824, -6.353], [-2.544, 8.924, -6.363], [0.001, 6.389, -6.336], [-2.579, 3.844, -6.32], [0.001, 1.27, -6.296], [-2.532, 6.396, -6.271], [1.288, 3.828, -5.442], [-1.298, 3.825, -5.423], [1.263, 6.388, -5.422], [-3.816, 6.395, -5.391], [-3.828, 3.851, -5.406], [-1.255, 6.368, -5.394], [1.275, 5.101, -4.533], [1.281, 2.566, -4.514], [-1.282, 2.554, -4.516], [-1.272, 7.665, -4.509], [-1.272, 5.098, -4.504], [-3.839, 5.116, -4.504], [-0.006, 0.001, -3.611], [-0.002, 2.558, -3.613], [0.005, 5.102, -3.611], [-2.556, 2.557, -3.609], [-2.553, 5.107, -3.606], [-2.549, 7.669, -3.609], [0.0, 1.278, -2.71], [0.0, 3.832, -2.71], [0.0, 6.387, -2.71], [-2.555, 3.832, -2.71], [-2.555, 6.387, -2.71], [-2.555, 8.942, -2.71], [-1.278, 8.942, -1.807], [-3.832, 6.387, -1.807], [1.278, 3.832, -1.807], [-1.278, 1.278, -1.807], [-1.278, 3.832, -1.807], [-1.278, 6.387, -1.807], [-3.832, 5.11, -0.903], [-3.832, 7.665, -0.903], [1.278, 5.11, -0.903], [-1.278, 2.555, -0.903], [-1.278, 5.11, -0.903], [-1.278, 7.665, -0.903], [-2.555, 2.555, 0.0], [-2.555, 5.11, 0.0], [-2.555, 7.665, 0.0], [0.0, 0.0, 0.0], [0.0, 2.555, 0.0], [0.0, 5.11, 0.0], [-2.555, 3.832, 0.903], [-2.555, 6.387, 0.903], [-2.555, 8.942, 0.903], [0.0, 1.278, 0.903], [0.0, 3.832, 0.903], [0.0, 6.387, 0.903], [-1.278, 1.278, 1.807], [-1.278, 3.832, 1.807], [-1.278, 6.387, 1.807], [-3.832, 3.832, 1.807], [-3.832, 6.387, 1.807], [1.278, 3.832, 1.807], [-1.278, 2.555, 2.71], [-1.278, 5.11, 2.71], [-1.278, 7.665, 2.71], [-3.832, 5.11, 2.71], [-3.832, 7.665, 2.71], [1.278, 5.11, 2.71], [0.001, 0.003, 3.613], [0.001, 2.555, 3.613], [0.001, 5.109, 3.613], [-2.556, 2.552, 3.614], [-2.557, 5.113, 3.613], [-2.555, 7.672, 3.613], [-2.553, 3.833, 4.506], [-2.55, 8.945, 4.514], [0.0, 3.831, 4.51], [-0.009, 6.386, 4.519], [0.002, 1.282, 4.52], [-2.559, 6.393, 4.513], [1.285, 3.829, 5.412], [-1.278, 1.284, 5.413], [-1.279, 3.839, 5.411], [-3.828, 3.828, 5.417], [-3.83, 6.389, 5.426], [-1.293, 6.385, 5.426], [1.291, 5.098, 6.299], [-1.274, 2.579, 6.309], [-3.825, 7.673, 6.337], [-1.282, 5.105, 6.32], [-3.837, 5.102, 6.316], [-1.286, 7.664, 6.328], [-0.0, 5.104, 7.183], [-0.004, 2.576, 7.22], [0.017, 0.006, 7.211], [-2.558, 2.564, 7.212], [-2.545, 7.63, 7.274], [-2.571, 5.106, 7.258], [-0.011, 1.273, 8.069], [0.11, 6.402, 8.065], [-0.003, 3.886, 8.131], [-2.669, 3.81, 8.127], [-2.502, 6.357, 8.127], [-2.579, 8.967, 8.249], [-1.204, 1.066, 8.938], [1.184, 4.053, 9.052], [-1.299, 8.942, 9.114], [-3.817, 6.694, 9.577], [-1.057, 5.92, 9.537], [-1.475, 3.3, 9.647], [-0.924, 1.042, 11.088], [0.608, 3.624, 11.103], [-3.183, 4.883, 11.066], [-1.721, 7.577, 11.104], [-0.773, 5.514, 12.428], [-1.896, 2.909, 12.475], [-3.901, 6.794, 12.702], [-2.629, 9.359, 12.812], [-1.164, 1.056, 14.102], [0.121, 3.637, 14.103], [-2.788, 4.873, 14.091], [-1.501, 7.425, 14.098], [-1.969, 2.978, 15.632], [-0.699, 5.538, 15.647], [-3.894, 6.833, 15.593], [-2.598, 9.372, 15.65], [-1.118, 1.048, 17.064], [0.13, 3.622, 17.094], [-2.816, 4.891, 17.146], [-1.529, 7.447, 17.134]]}}, {"contact_face": "(001)", "contact_strains_percent": [-2.4, -2.4], "area_angstrom2": 32.6, "formula": "B46Ir16N48Ti20", "electron_barrier_eV": 3.16, "hole_barrier_eV": 2.63, "interface_energy_J_per_m2": 2.67, "rough_electron_barriers_at_the_semiconductors_upper_and_lower_faces_from_the_field_in_its_middle_eV": [3.67, 2.64], "k_mesh": [6, 6, 1], "largest_force_eV_per_angstrom": 0.288, "relaxation_settled": true, "thickest_mixed_layer_angstrom": 0.0, "contact_atoms": 36, "contact_atoms_over_3.6_angstrom_from_the_semiconductors": 20, "structure_from_the_learned_potential": {"lattice_angstrom": [[2.555, 5.11, 0.0], [-5.11, 2.555, 0.0], [2.072, 0.139, 33.473]], "species": ["Ir", "Ir", "Ir", "Ir", "Ti", "Ti", "Ti", "Ti", "N", "N", "N", "N", "B", "B", "B", "B", "B", "N", "N", "N", "N", "N", "B", "B", "B", "B", "B", "N", "N", "N", "N", "N", "B", "B", "B", "B", "B", "N", "N", "N", "N", "N", "B", "B", "B", "B", "B", "N", "N", "N", "N", "N", "B", "B", "B", "B", "B", "N", "N", "N", "N", "N", "B", "B", "B", "B", "B", "N", "N", "N", "N", "N", "B", "B", "B", "B", "B", "N", "N", "N", "N", "N", "B", "B", "B", "B", "B", "N", "N", "N", "N", "N", "B", "B", "B", "B", "B", "N", "N", "N", "N", "B", "Ti", "Ti", "Ti", "Ti", "Ir", "Ir", "Ir", "Ir", "Ti", "Ti", "Ti", "Ti", "Ir", "Ir", "Ir", "Ir", "Ti", "Ti", "Ti", "Ti", "Ir", "Ir", "Ir", "Ir", "Ti", "Ti", "Ti", "Ti"], "cartesian_positions_angstrom": [[-0.938, 4.579, -11.674], [1.654, 3.388, -11.451], [0.342, 0.83, -11.387], [-2.186, 2.022, -11.326], [-1.432, 6.186, -9.724], [-0.181, 3.283, -9.615], [-3.151, 3.805, -9.568], [-1.072, 0.551, -9.158], [-0.271, 5.061, -8.573], [-3.991, 2.494, -8.185], [-3.813, 5.188, -8.15], [-1.292, 2.44, -8.139], [-2.592, 2.522, -7.289], [-0.022, 2.544, -7.222], [0.245, 5.104, -7.196], [2.496, 5.116, -7.164], [-2.857, 5.136, -7.084], [-2.556, 3.853, -6.365], [0.006, 6.38, -6.338], [0.018, 3.835, -6.326], [-2.556, 6.37, -6.299], [0.012, 1.282, -6.275], [-1.274, 3.847, -5.426], [-1.261, 6.362, -5.413], [-1.279, 1.294, -5.402], [-3.842, 3.821, -5.386], [1.261, 3.826, -5.373], [-3.826, 2.541, -4.518], [-1.28, 2.564, -4.517], [-1.274, 5.104, -4.517], [1.277, 5.112, -4.512], [1.28, 2.549, -4.503], [0.001, 5.113, -3.607], [-2.553, 2.558, -3.608], [-2.549, 5.11, -3.609], [0.001, -0.006, -3.607], [0.0, 2.557, -3.606], [0.0, 6.387, -2.71], [-2.555, 3.832, -2.71], [-2.555, 6.387, -2.71], [0.0, 1.278, -2.71], [0.0, 3.832, -2.71], [1.278, 3.832, -1.807], [-1.278, 1.278, -1.807], [-1.278, 3.832, -1.807], [-1.278, 6.387, -1.807], [-3.832, 3.832, -1.807], [1.278, 5.11, -0.903], [-1.278, 2.555, -0.903], [-1.278, 5.11, -0.903], [-3.832, 2.555, -0.903], [-3.832, 5.11, -0.903], [-2.555, 5.11, 0.0], [0.0, 0.0, 0.0], [0.0, 2.555, 0.0], [0.0, 5.11, 0.0], [-2.555, 2.555, 0.0], [-2.555, 6.387, 0.903], [0.0, 1.278, 0.903], [0.0, 3.832, 0.903], [0.0, 6.387, 0.903], [-2.555, 3.832, 0.903], [-1.278, 3.832, 1.807], [-1.278, 6.387, 1.807], [-3.832, 3.832, 1.807], [1.278, 3.832, 1.807], [-1.278, 1.278, 1.807], [-1.278, 5.11, 2.71], [-3.832, 2.555, 2.71], [-3.832, 5.11, 2.71], [1.278, 5.11, 2.71], [-1.278, 2.555, 2.71], [-0.0, 2.552, 3.601], [0.001, 5.105, 3.609], [-2.553, 2.55, 3.602], [-2.55, 5.112, 3.608], [-0.003, 0.006, 3.607], [-2.554, 3.827, 4.494], [-2.553, 1.274, 4.511], [0.004, 3.819, 4.507], [-0.012, 1.282, 4.513], [-2.555, 6.399, 4.517], [-3.826, 3.845, 5.381], [-1.276, 3.818, 5.387], [-1.261, 6.4, 5.409], [1.276, 3.826, 5.413], [-1.3, 1.276, 5.435], [-1.265, 5.077, 6.264], [-3.834, 2.613, 6.295], [-3.824, 5.095, 6.284], [-1.313, 2.555, 6.329], [1.272, 5.105, 6.344], [-2.509, 5.104, 7.156], [0.005, 0.029, 7.216], [-0.016, 2.507, 7.21], [-0.009, 4.985, 7.255], [-2.6, 2.668, 7.294], [-2.28, 6.4, 8.05], [0.112, 3.708, 8.076], [-0.091, 1.272, 8.173], [-2.506, 3.97, 8.15], [-0.736, 6.355, 8.243], [-3.715, 5.264, 9.276], [-1.714, 1.67, 9.519], [-0.936, 4.452, 9.536], [-4.464, 2.573, 9.672], [1.161, 4.791, 11.214], [-2.683, 3.482, 11.396], [-0.085, 2.271, 11.427], [-1.448, 6.016, 11.575], [-4.621, 2.861, 13.134], [-2.01, 1.569, 13.097], [-3.359, 5.418, 13.193], [-0.746, 4.137, 13.173], [-0.137, 2.212, 14.943], [-2.685, 3.487, 14.896], [1.149, 4.78, 14.936], [-1.401, 6.054, 14.885], [-4.596, 2.838, 16.711], [-2.054, 1.566, 16.71], [-3.311, 5.423, 16.703], [-0.772, 4.151, 16.702], [-0.13, 2.219, 18.468], [-2.678, 3.491, 18.462], [1.144, 4.775, 18.538], [-1.399, 6.047, 18.53], [-4.578, 2.888, 20.233], [-2.033, 1.614, 20.289], [-3.314, 5.381, 20.236], [-0.804, 4.092, 20.292]]}, "structure_relaxed_in_r2scan": {"lattice_angstrom": [[2.555, 5.11, 0.0], [-5.11, 2.555, 0.0], [2.046, 0.063, 33.349]], "species": ["Ir", "Ir", "Ir", "Ir", "Ti", "Ti", "Ti", "Ti", "N", "N", "N", "N", "B", "B", "B", "B", "B", "N", "N", "N", "N", "N", "B", "B", "B", "B", "B", "N", "N", "N", "N", "N", "B", "B", "B", "B", "B", "N", "N", "N", "N", "N", "B", "B", "B", "B", "B", "N", "N", "N", "N", "N", "B", "B", "B", "B", "B", "N", "N", "N", "N", "N", "B", "B", "B", "B", "B", "N", "N", "N", "N", "N", "B", "B", "B", "B", "B", "N", "N", "N", "N", "N", "B", "B", "B", "B", "B", "N", "N", "N", "N", "N", "B", "B", "B", "B", "B", "N", "N", "N", "N", "B", "Ti", "Ti", "Ti", "Ti", "Ir", "Ir", "Ir", "Ir", "Ti", "Ti", "Ti", "Ti", "Ir", "Ir", "Ir", "Ir", "Ti", "Ti", "Ti", "Ti", "Ir", "Ir", "Ir", "Ir", "Ti", "Ti", "Ti", "Ti"], "cartesian_positions_angstrom": [[-0.948, 4.658, -11.633], [1.656, 3.502, -11.433], [0.36, 0.935, -11.401], [-2.168, 2.11, -11.289], [-1.339, 6.248, -9.74], [-0.223, 3.261, -9.644], [-3.144, 3.897, -9.591], [-1.058, 0.45, -9.228], [-0.316, 5.061, -8.554], [-3.992, 2.519, -8.203], [-3.818, 5.174, -8.132], [-1.271, 2.446, -8.138], [-2.57, 2.509, -7.317], [-0.03, 2.547, -7.228], [0.214, 5.097, -7.202], [2.514, 5.118, -7.172], [-2.844, 5.139, -7.084], [-2.555, 3.843, -6.375], [-0.0, 6.377, -6.338], [0.011, 3.834, -6.316], [-2.556, 6.377, -6.3], [-0.0, 1.281, -6.285], [-1.278, 3.849, -5.436], [-1.268, 6.366, -5.423], [-1.279, 1.293, -5.41], [-3.852, 3.826, -5.404], [1.257, 3.83, -5.38], [-3.826, 2.548, -4.523], [-1.281, 2.566, -4.518], [-1.282, 5.107, -4.516], [1.277, 5.115, -4.503], [1.278, 2.55, -4.501], [-0.003, 5.108, -3.608], [-2.555, 2.56, -3.611], [-2.556, 5.108, -3.606], [0.003, 0.001, -3.608], [-0.001, 2.554, -3.605], [0.0, 6.387, -2.71], [-2.555, 3.832, -2.71], [-2.555, 6.387, -2.71], [0.0, 1.278, -2.71], [0.0, 3.832, -2.71], [1.278, 3.832, -1.807], [-1.278, 1.278, -1.807], [-1.278, 3.832, -1.807], [-1.278, 6.387, -1.807], [-3.832, 3.832, -1.807], [1.278, 5.11, -0.903], [-1.278, 2.555, -0.903], [-1.278, 5.11, -0.903], [-3.832, 2.555, -0.903], [-3.832, 5.11, -0.903], [-2.555, 5.11, 0.0], [0.0, 0.0, 0.0], [0.0, 2.555, 0.0], [0.0, 5.11, 0.0], [-2.555, 2.555, 0.0], [-2.555, 6.387, 0.903], [0.0, 1.278, 0.903], [0.0, 3.832, 0.903], [0.0, 6.387, 0.903], [-2.555, 3.832, 0.903], [-1.278, 3.832, 1.807], [-1.278, 6.387, 1.807], [-3.832, 3.832, 1.807], [1.278, 3.832, 1.807], [-1.278, 1.278, 1.807], [-1.278, 5.11, 2.71], [-3.832, 2.555, 2.71], [-3.832, 5.11, 2.71], [1.278, 5.11, 2.71], [-1.278, 2.555, 2.71], [0.002, 2.546, 3.611], [0.001, 5.101, 3.619], [-2.555, 2.559, 3.615], [-2.554, 5.117, 3.618], [-0.002, 0.012, 3.617], [-2.55, 3.835, 4.506], [-2.553, 1.277, 4.518], [0.003, 3.815, 4.513], [-0.011, 1.284, 4.519], [-2.549, 6.405, 4.524], [-3.831, 3.847, 5.405], [-1.273, 3.817, 5.411], [-1.261, 6.394, 5.422], [1.276, 3.83, 5.434], [-1.294, 1.285, 5.45], [-1.254, 5.079, 6.28], [-3.827, 2.602, 6.318], [-3.817, 5.103, 6.315], [-1.306, 2.556, 6.354], [1.265, 5.12, 6.364], [-2.493, 5.105, 7.182], [0.002, 0.039, 7.231], [-0.023, 2.507, 7.248], [-0.006, 5.011, 7.282], [-2.594, 2.669, 7.32], [-2.28, 6.411, 8.054], [0.1, 3.726, 8.105], [-0.088, 1.265, 8.198], [-2.498, 3.97, 8.191], [-0.743, 6.364, 8.274], [-3.704, 5.298, 9.302], [-1.7, 1.6, 9.522], [-0.958, 4.415, 9.593], [-4.424, 2.561, 9.687], [1.118, 4.803, 11.282], [-2.729, 3.476, 11.449], [-0.127, 2.286, 11.401], [-1.523, 6.013, 11.563], [-4.666, 2.866, 13.115], [-2.058, 1.559, 13.056], [-3.405, 5.413, 13.172], [-0.789, 4.122, 13.146], [-0.172, 2.216, 14.914], [-2.716, 3.493, 14.765], [1.117, 4.78, 14.84], [-1.428, 6.058, 14.76], [-4.643, 2.814, 16.66], [-2.153, 1.592, 16.656], [-3.284, 5.405, 16.642], [-0.791, 4.189, 16.654], [-0.168, 2.226, 18.352], [-2.716, 3.496, 18.431], [1.118, 4.787, 18.495], [-1.432, 6.053, 18.603], [-4.619, 2.914, 20.184], [-2.036, 1.619, 20.181], [-3.372, 5.395, 20.132], [-0.82, 4.09, 20.204]]}}, {"contact_face": "(101)", "contact_strains_percent": [5.6, -6.9], "area_angstrom2": 39.2, "formula": "B57Ir18N57Ti18", "electron_barrier_eV": 3.47, "hole_barrier_eV": 2.31, "interface_energy_J_per_m2": 3.11, "rough_electron_barriers_at_the_semiconductors_upper_and_lower_faces_from_the_field_in_its_middle_eV": [3.42, 3.52], "k_mesh": [6, 4, 1], "largest_force_eV_per_angstrom": 0.334, "relaxation_settled": true, "thickest_mixed_layer_angstrom": 0.0, "contact_atoms": 36, "contact_atoms_over_3.6_angstrom_from_the_semiconductors": 24, "structure_from_the_learned_potential": {"lattice_angstrom": [[5.11, 0.0, 0.0], [0.0, 7.665, 0.0], [2.827, 1.363, 31.612]], "species": ["Ti", "Ti", "Ti", "Ir", "Ir", "Ir", "Ir", "Ir", "Ir", "Ti", "Ti", "Ti", "B", "B", "B", "N", "N", "N", "N", "N", "N", "B", "B", "B", "B", "B", "B", "N", "N", "N", "N", "N", "N", "B", "B", "B", "B", "B", "B", "N", "N", "N", "N", "N", "N", "B", "B", "B", "B", "B", "B", "N", "N", "N", "N", "N", "N", "B", "B", "B", "B", "B", "B", "N", "N", "N", "N", "N", "N", "B", "B", "B", "B", "B", "B", "N", "N", "N", "N", "N", "N", "B", "B", "B", "B", "B", "B", "N", "N", "N", "N", "N", "N", "B", "B", "B", "B", "B", "B", "N", "N", "N", "N", "N", "N", "B", "B", "B", "B", "B", "B", "N", "N", "N", "N", "N", "N", "B", "B", "B", "B", "B", "B", "N", "N", "N", "Ir", "Ti", "Ti", "Ti", "Ir", "Ir", "Ti", "Ir", "Ir", "Ir", "Ti", "Ti", "Ir", "Ir", "Ir", "Ti", "Ti", "Ti", "Ir", "Ir", "Ir", "Ti", "Ti", "Ti"], "cartesian_positions_angstrom": [[1.265, 5.091, -12.966], [4.691, 7.646, -12.875], [2.922, 2.562, -12.88], [0.388, 2.547, -12.964], [2.144, 7.654, -12.943], [3.81, 5.118, -12.939], [3.848, 1.296, -10.872], [0.524, 6.321, -10.855], [2.063, 3.91, -10.852], [1.282, 1.286, -9.96], [4.27, 3.772, -9.787], [3.414, 6.47, -9.787], [1.125, 6.395, -8.907], [1.44, 3.83, -8.904], [3.836, 1.286, -8.847], [3.836, 5.117, -8.188], [1.288, 7.628, -8.137], [1.28, 2.598, -8.134], [1.282, 5.115, -8.128], [3.861, 2.53, -8.09], [3.817, 0.042, -8.093], [5.064, 5.116, -7.243], [2.611, 5.109, -7.244], [5.108, -0.001, -7.218], [2.571, 2.564, -7.217], [2.549, 0.004, -7.211], [0.022, 2.554, -7.21], [5.101, 6.382, -6.321], [2.553, 3.847, -6.319], [2.559, 6.383, -6.321], [5.1, 3.839, -6.318], [2.538, 1.277, -6.312], [0.013, 1.283, -6.307], [3.832, 6.385, -5.415], [1.273, 3.84, -5.418], [1.276, 6.379, -5.419], [3.828, 1.277, -5.412], [3.826, 3.835, -5.414], [1.279, 1.278, -5.408], [3.822, 2.558, -4.517], [3.827, 7.66, -4.52], [3.826, 5.11, -4.515], [1.27, 5.108, -4.517], [1.269, 7.664, -4.52], [1.271, 2.557, -4.522], [2.549, 0.001, -3.615], [2.545, 2.557, -3.609], [2.549, 5.107, -3.612], [5.104, -0.003, -3.61], [5.106, 2.557, -3.612], [5.104, 5.111, -3.609], [2.555, 1.278, -2.71], [2.555, 3.832, -2.71], [2.555, 6.387, -2.71], [5.11, 1.278, -2.71], [5.11, 3.832, -2.71], [5.11, 6.387, -2.71], [3.832, 6.387, -1.807], [3.832, 1.278, -1.807], [3.832, 3.832, -1.807], [1.278, 6.387, -1.807], [1.278, 1.278, -1.807], [1.278, 3.832, -1.807], [3.832, 7.665, -0.903], [3.832, 2.555, -0.903], [3.832, 5.11, -0.903], [1.278, 7.665, -0.903], [1.278, 2.555, -0.903], [1.278, 5.11, -0.903], [0.0, 5.11, 0.0], [0.0, 0.0, 0.0], [0.0, 2.555, 0.0], [2.555, 5.11, 0.0], [2.555, 0.0, 0.0], [2.555, 2.555, 0.0], [0.0, 6.387, 0.903], [0.0, 1.278, 0.903], [0.0, 3.832, 0.903], [2.555, 6.387, 0.903], [2.555, 1.278, 0.903], [2.555, 3.832, 0.903], [1.278, 3.832, 1.807], [1.278, 6.387, 1.807], [1.278, 1.278, 1.807], [3.832, 3.832, 1.807], [3.832, 6.387, 1.807], [3.832, 1.278, 1.807], [1.278, 5.11, 2.71], [1.278, 7.665, 2.71], [1.278, 2.555, 2.71], [3.832, 5.11, 2.71], [3.832, 7.665, 2.71], [3.832, 2.555, 2.71], [2.557, 2.552, 3.603], [2.559, 5.106, 3.593], [2.564, 0.002, 3.598], [-0.001, 2.556, 3.616], [-0.003, 5.113, 3.608], [-0.007, 0.002, 3.615], [5.106, 6.393, 4.5], [2.563, 6.386, 4.485], [2.557, 3.832, 4.502], [2.56, 1.273, 4.508], [5.105, 3.829, 4.522], [-0.004, 1.282, 4.545], [1.274, 6.383, 5.361], [3.843, 6.375, 5.381], [1.283, 3.847, 5.388], [3.821, 3.835, 5.41], [1.309, 1.266, 5.42], [3.804, 1.276, 5.435], [1.268, 5.14, 6.253], [3.832, 5.101, 6.28], [1.307, 2.554, 6.309], [3.83, 7.662, 6.311], [1.301, 7.632, 6.322], [3.802, 2.553, 6.384], [2.576, 7.294, 7.11], [2.534, 5.318, 7.17], [2.532, 2.782, 7.191], [0.007, 5.108, 7.193], [0.03, 2.54, 7.243], [0.01, 7.654, 7.258], [0.124, 3.83, 8.012], [4.988, 6.356, 8.053], [0.135, 1.271, 8.11], [2.09, 4.011, 8.929], [3.305, 6.379, 9.2], [1.694, 1.24, 9.459], [4.418, 3.619, 9.718], [0.855, 6.396, 9.906], [4.183, 1.032, 9.963], [1.869, 4.86, 11.632], [0.853, 2.407, 11.764], [2.612, 7.434, 11.958], [4.37, 4.902, 12.094], [0.068, 7.489, 11.954], [3.308, 2.379, 12.045], [2.997, 3.755, 14.4], [4.455, 1.148, 14.092], [1.068, 6.187, 14.066], [0.464, 3.666, 14.123], [1.888, 1.182, 14.234], [3.59, 6.311, 14.232], [1.515, 2.622, 16.576], [3.188, 0.096, 16.528], [4.799, 5.119, 16.401], [4.092, 2.549, 16.452], [0.643, 0.015, 16.371], [2.221, 5.181, 16.486]]}, "structure_relaxed_in_r2scan": {"lattice_angstrom": [[5.11, 0.0, 0.0], [0.0, 7.665, 0.0], [2.744, 1.385, 31.574]], "species": ["Ti", "Ti", "Ti", "Ir", "Ir", "Ir", "Ir", "Ir", "Ir", "Ti", "Ti", "Ti", "B", "B", "B", "N", "N", "N", "N", "N", "N", "B", "B", "B", "B", "B", "B", "N", "N", "N", "N", "N", "N", "B", "B", "B", "B", "B", "B", "N", "N", "N", "N", "N", "N", "B", "B", "B", "B", "B", "B", "N", "N", "N", "N", "N", "N", "B", "B", "B", "B", "B", "B", "N", "N", "N", "N", "N", "N", "B", "B", "B", "B", "B", "B", "N", "N", "N", "N", "N", "N", "B", "B", "B", "B", "B", "B", "N", "N", "N", "N", "N", "N", "B", "B", "B", "B", "B", "B", "N", "N", "N", "N", "N", "N", "B", "B", "B", "B", "B", "B", "N", "N", "N", "N", "N", "N", "B", "B", "B", "B", "B", "B", "N", "N", "N", "Ir", "Ti", "Ti", "Ti", "Ir", "Ir", "Ti", "Ir", "Ir", "Ir", "Ti", "Ti", "Ir", "Ir", "Ir", "Ti", "Ti", "Ti", "Ir", "Ir", "Ir", "Ti", "Ti", "Ti"], "cartesian_positions_angstrom": [[1.246, 5.091, -12.952], [4.694, 7.648, -12.849], [2.934, 2.548, -12.858], [0.407, 2.542, -12.957], [2.14, 7.656, -12.931], [3.795, 5.108, -12.951], [3.835, 1.284, -10.832], [0.515, 6.333, -10.845], [2.036, 3.88, -10.849], [1.275, 1.277, -9.953], [4.207, 3.754, -9.756], [3.46, 6.465, -9.745], [1.1, 6.389, -8.909], [1.451, 3.823, -8.911], [3.829, 1.278, -8.827], [3.836, 5.11, -8.178], [1.266, 7.62, -8.144], [1.288, 2.594, -8.142], [1.276, 5.107, -8.125], [3.84, 2.524, -8.078], [3.826, 0.033, -8.077], [5.065, 5.11, -7.238], [2.602, 5.109, -7.246], [5.105, 0.004, -7.212], [2.56, 2.551, -7.214], [2.542, -0.005, -7.217], [0.014, 2.55, -7.218], [5.104, 6.386, -6.32], [2.568, 3.837, -6.325], [2.563, 6.38, -6.326], [5.112, 3.83, -6.33], [2.545, 1.271, -6.313], [0.019, 1.28, -6.303], [3.832, 6.386, -5.415], [1.283, 3.84, -5.423], [1.28, 6.377, -5.421], [3.833, 1.277, -5.411], [3.841, 3.832, -5.42], [1.286, 1.278, -5.405], [3.841, 2.559, -4.515], [3.837, 7.661, -4.514], [3.837, 5.107, -4.514], [1.283, 5.107, -4.513], [1.281, 7.66, -4.512], [1.282, 2.56, -4.51], [2.56, -0.001, -3.614], [2.563, 2.555, -3.614], [2.56, 5.11, -3.614], [5.114, -0.001, -3.613], [5.115, 2.557, -3.612], [5.115, 5.11, -3.614], [2.555, 1.278, -2.71], [2.555, 3.832, -2.71], [2.555, 6.387, -2.71], [5.11, 1.278, -2.71], [5.11, 3.832, -2.71], [5.11, 6.387, -2.71], [3.832, 6.387, -1.807], [3.832, 1.278, -1.807], [3.832, 3.832, -1.807], [1.278, 6.387, -1.807], [1.278, 1.278, -1.807], [1.278, 3.832, -1.807], [3.832, 7.665, -0.903], [3.832, 2.555, -0.903], [3.832, 5.11, -0.903], [1.278, 7.665, -0.903], [1.278, 2.555, -0.903], [1.278, 5.11, -0.903], [0.0, 5.11, 0.0], [0.0, 0.0, 0.0], [0.0, 2.555, 0.0], [2.555, 5.11, 0.0], [2.555, 0.0, 0.0], [2.555, 2.555, 0.0], [0.0, 6.387, 0.903], [0.0, 1.278, 0.903], [0.0, 3.832, 0.903], [2.555, 6.387, 0.903], [2.555, 1.278, 0.903], [2.555, 3.832, 0.903], [1.278, 3.832, 1.807], [1.278, 6.387, 1.807], [1.278, 1.278, 1.807], [3.832, 3.832, 1.807], [3.832, 6.387, 1.807], [3.832, 1.278, 1.807], [1.278, 5.11, 2.71], [1.278, 7.665, 2.71], [1.278, 2.555, 2.71], [3.832, 5.11, 2.71], [3.832, 7.665, 2.71], [3.832, 2.555, 2.71], [2.556, 2.546, 3.616], [2.553, 5.105, 3.609], [2.559, -0.007, 3.612], [-0.001, 2.543, 3.623], [0.002, 5.109, 3.611], [-0.004, -0.003, 3.616], [5.107, 6.39, 4.504], [2.557, 6.383, 4.511], [2.55, 3.824, 4.511], [2.555, 1.266, 4.524], [5.105, 3.822, 4.519], [0.004, 1.27, 4.547], [1.264, 6.383, 5.396], [3.847, 6.383, 5.406], [1.278, 3.849, 5.412], [3.82, 3.828, 5.416], [1.305, 1.264, 5.451], [3.81, 1.276, 5.454], [1.266, 5.141, 6.29], [3.818, 5.094, 6.291], [1.301, 2.551, 6.334], [3.826, 7.664, 6.34], [1.293, 7.634, 6.355], [3.796, 2.559, 6.392], [2.577, 7.329, 7.15], [2.533, 5.264, 7.182], [2.53, 2.776, 7.219], [-0.015, 5.11, 7.228], [0.019, 2.548, 7.271], [-0.004, 7.64, 7.289], [0.103, 3.838, 8.043], [4.976, 6.352, 8.094], [0.116, 1.269, 8.125], [2.087, 4.007, 8.963], [3.272, 6.334, 9.227], [1.614, 1.238, 9.512], [4.372, 3.622, 9.717], [0.826, 6.396, 9.904], [4.089, 1.034, 9.877], [1.793, 4.868, 11.658], [0.721, 2.379, 11.781], [2.518, 7.479, 11.928], [4.291, 4.905, 12.071], [-0.037, 7.493, 11.908], [3.196, 2.405, 12.016], [2.983, 3.79, 14.425], [4.366, 1.12, 14.048], [0.966, 6.223, 14.028], [0.424, 3.679, 14.106], [1.814, 1.235, 14.224], [3.474, 6.336, 14.167], [1.472, 2.657, 16.575], [3.09, 0.113, 16.516], [4.763, 5.171, 16.428], [4.058, 2.552, 16.411], [0.552, 0.06, 16.332], [2.176, 5.199, 16.457]]}}], "notes_on_the_results": {"notes": ["the search could add or remove atoms at the chemical potentials given, as if from a reservoir, and the interface energy includes what that gained; had the two crystals been their only source, with pure elements left over, the same cells would give 3.63 J/m², or less if those elements reacted in turn"]}, "run_times": ["structure search with the learned potential PET-MAD, 3 runs (130 to 152 atoms): 842 to 1,118 s each on 16 vCPUs (AMD EPYC).", "r²SCAN relaxation in our DFT code, 3 runs (130 to 152 atoms): 90 to 389 s each on 16 vCPUs (AMD EPYC).", "r²SCAN single point in our DFT code (152 atoms): 648 s on 16 vCPUs (Intel Xeon).", "r²SCAN single point in our DFT code, 2 runs (130 to 150 atoms): 91 to 122 s each on 16 vCPUs (AMD EPYC, Intel Xeon)."]}